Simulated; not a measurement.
{"formula": "Zn3P2S8", "space_group": "P-4n2", "property": "relaxed structure and ground state", "method": {"name": "SCAN", "program": "VASP 6.6.1", "in_general": "The crystal is relaxed with density functional theory in VASP, a plane-wave PAW code, using SCAN, a meta-GGA functional, with spin. DFT starts from a learned potential's guess (PET-MAD or PET-OMat) where that lies near the starting structure, and from the starting structure too where the guess goes far. A few collinear magnetic orders are tried wherever a moment survives, and the relaxation keeps the starting symmetry unless such an order lowers it. All this is at 0 K, for perfectly ordered crystals, without zero-point energy, spin–orbit coupling, a Hubbard U or long-range dispersion forces. VASP gives the energies, forces and stresses, and our own optimiser moves the atoms and the cell, with the stress corrected for the finite cutoff."}, "structure": {"cell": {"a": 7.791, "c": 9.085}, "sites": [["Zn", "2a", 0, 0, 0], ["Zn", "4h", 0, 0.5, 0.0154], ["P", "4f", 0.2424, 0.2576, 0.25], ["S", "8i", 0.0229, 0.7485, 0.8619], ["S", "8i", 0.0309, 0.2367, 0.3747]], "relaxed_in": "SCAN", "starting_structure": "a measured one from the Crystallography Open Database", "before_relaxation": {"space_group": "P-4n2", "cell": {"a": 7.823, "c": 9.053}, "sites": [["Zn", "2a", 0, 0, 0], ["Zn", "4h", 0, 0.5, 0.0191], ["P", "4f", 0.2446, 0.2554, 0.25], ["S", "8i", 0.0216, 0.747, 0.8615], ["S", "8i", 0.0325, 0.234, 0.374]]}}, "values": {"volume_Å3_per_atom": 21.21, "density_g_per_cm3": 3.1, "formation_energy_eV_per_atom": -0.574, "band_gap_eV": 2.74, "least_direct_gap_eV": 2.74, "magnetic_order": "none"}, "measured": ["Measured at an unlisted temperature: a = 7.823 Å and c = 9.053 Å (Jörgens et al., Zeitschrift für anorganische und allgemeine Chemie 628, 1765, 2002; COD 1531661). The relaxed volume is 0.5% smaller. In the measured cell, the relaxed fractional coordinates put every atom within 0.04 Å of its measured place."], "notes_on_the_results": {"notes": ["Relaxed Zn₃P₂S₈: space group P-4n2, 26 atoms in the primitive cell, 21.21 Å³ per atom, 3.10 g/cm³", "Neighbours: Zn1 has 4 S at 2.33 Å [ZnS₄ tetrahedron, angles 107 to 115°]. Zn2 has 4 S (2 at 2.29 and 2 at 2.39 Å) [ZnS₄ tetrahedron, angles 104 to 128°]. P has 4 S (2 at 2.01 and 2 at 2.09 Å). S1 has 1 P at 2.09 Å and 2 Zn at 2.33 and 2.39 Å. S2 has 1 P at 2.01 Å and 1 Zn at 2.29 Å (P–S–Zn 105°). The shortest Zn–Zn distance is 3.90 Å.", "Formation energy: −0.574 eV per atom, from hcp Zn (space group P6_3/mmc), black P (space group Cmce; measured enthalpies usually start from red P or else from white P, which lies higher) and orthorhombic S₈ (space group Fddd).", "Magnetism: no moments survive from a start with parallel spins.", "Band gap (SCAN): 2.74 eV, direct, at Γ."]}, "run_times": {"this_calculation": ["The learned potential PET-MAD, first guess at the structure, which DFT may not use (26 atoms): 10 s on 4 vCPUs (AMD EPYC).", "VASP, SCAN single point (26 atoms, 8 k-points, spin-polarised, light settings): 8.6 min on 4 vCPUs (Intel Xeon).", "VASP, SCAN single point (26 atoms, 36 k-points): 5.2 min on 16 vCPUs (AMD EPYC).", "The learned potential PET-OMat, finite-difference Hessian to precondition DFT's relaxation (26 atoms): 11 s on 4 vCPUs (AMD EPYC).", "VASP, SCAN relaxation (26 atoms, 8 k-points, 3 steps): 11 min on 16 vCPUs (AMD EPYC).", "VASP, SCAN single point with band energies (26 atoms, 3×3×3 k-mesh, bands at 32 k-points): 9.6 min on 16 vCPUs (AMD EPYC).", "Together these used 7.5 vCPU-hours."]}}